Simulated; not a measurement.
{"film": "amorphous InGaZnO₄ (cooled at 270 K/ps)", "defect": "an oxygen vacancy", "method": "Plane-wave PAW DFT in VASP 6.6.1, with the potentials In_d, Ga_d_GW, Zn, O and H, at 450 eV, in a periodic amorphous cell of about 72 metal atoms, made self-consistent at the one k-point (¼, ¼, ¼). Each run begins with a rough one in PBEsol, which in a charged cell gives a BRMIX warning, as it starts from neutral atoms. Every run is a single point at a structure that r²SCAN relaxed in our DFT code, in a cell that a learned potential had quenched. A defect's structure is a minimum from a search about one site. It needn't be the lowest there, nor its charge the stable one. The cell has one defect for about 100 O, and a uniform background cancels any charge. Its O are matched to the perfect film's by the least movement, which also names any vacant site, and a distance from the defect is from the nearest of that site and its H. r²SCAN and LAK are meta-GGAs, and HSE06 is a screened hybrid. A hyperfine coupling, as ESR or ENDOR sees it, is between the cell's one unpaired electron and a nucleus, with the atoms at rest, scalar relativity and no spin–orbit coupling. It has an isotropic (Fermi contact) part and a dipolar one, and its principal values include both. The core's polarisation is included for O, and left out for the metals. The nuclear g-factors are 5.586 for ¹H, −0.758 for ¹⁷O, 1.231 for ¹¹⁵In, 1.344 for ⁶⁹Ga and 0.350 for ⁶⁷Zn, from PySCF's table. An atom's spin is that within its own sphere, so the atoms' spins add up to less than one, and H's small sphere holds only about 37% of a neutral H atom's. The spread is the share of the atoms over which the spin lies, by the participation ratio of their spins' sizes. The pattern's standard deviation is that in field of all the ESR lines together, resolved splittings included, from the couplings of all the cell's In, Ga and H, taken as those isotopes, over all directions, at a g of 2 and in a much greater field. It isn't one line's width, and where one nucleus gives most of it, ESR may see separate lines. In, Ga and Zn count as bonded to O within 2.65, 2.35 and 2.5 Å, and to H within 2.45, 2.2 and 2.25, and H to O within 1.3.", "film's_making": "The film is modelled by 8 cubic, periodic and stoichiometric cells of 168 atoms, with no surface and no hydrogen of their own. A learned potential cooled each from a melt, at 270 K/ps from 1,900 to 700 K, at no pressure. r²SCAN relaxed the cells to zero pressure, though a cube keeps a shear stress of about 1 GPa, and aged them: it put a vacancy (neutral, and +2) or a proton at each O, or a hydride beside each metal atom, relaxed, undid that and relaxed again, and kept any form that was over 0.04 eV lower with no O–O or metal–metal bond. A wider search can still find lower ones. A sputtered or ALD film isn't made so, and its structure may differ.", "known_errors": "Such a form is almost never the stable one, and many sites have none. Of about 2,100, 99% lay over the mean of the two neighbouring charges in HSE06, and a neutral H atom by 1.7 to 3.2 eV. In eight small radicals in r²SCAN, each element's largest principal values were on average within 3% of those of PySCF with all electrons. In another, whose spin lies in a p orbital of O, r²SCAN's isotropic part there was 50% too large, and HSE06's 4%. At a Zn with spin in its d shell, the core's term that is left out can exceed the isotropic coupling. In six defects' cells in r²SCAN, four k-points moved the largest isotropic coupling by at most 3%, though in three the gap closed, so a larger cell, which wasn't tried, might not hold the electron so. LAK's and HSE06's values are at r²SCAN's structure, and would differ at their own. No second code has repeated a film.", "lab_check": "Against the largest principal values at ten nuclei, of interstitial Zn in ZnSe, H in CaF₂, muonium in MgO and the radicals ZnH, GaO and InO, HSE06's median miss was 5%, with eight within 30%, which passes our bars of 15% and three quarters. r²SCAN's was 5%, and LAK's 6%. But the only Ga and In among them, in GaO and InO, were 46 and 68% too small in HSE06, 30 and 44% in r²SCAN, and 10 and 12% in LAK. We found no measured coupling of a vacancy, or in a film.", "series": "Hyperfine couplings: oxygen vacancies in amorphous InGaZnO₄ (cooled at 270 K/ps)", "cell": {"name": "cell 1, site 118", "atoms_with_no_defect": "In24 Ga24 Zn24 O96", "side_Å": 13.06, "film's_density_g/cm³": 5.75}, "charge": "+1", "metals_about_the_vacant_site_in_the_perfect_film": "In2GaZn", "atoms_within_4_Å_of_the_defect_or_described_below,_by_their_numbers_in_this_cell,_xyz_in_Å": "the vacant site: 0.00 0.00 0.00; Ga 39: -0.69 0.56 -1.64; Zn 55: 2.00 0.10 0.21; O 109: 1.27 0.37 -1.63; In 17: -0.68 1.00 1.82; In 9: -0.29 -2.20 0.57; O 131: -2.34 0.64 -0.85; O 129: -1.31 -1.02 2.02; O 83: 1.86 -1.67 0.93; O 121: -0.82 2.65 0.46; O 144: 0.62 -2.56 -1.37; O 85: -1.00 -0.84 -2.85; O 110: 1.23 1.07 2.69; O 125: -2.13 -2.68 -0.40; O 134: 3.01 1.68 0.54; O 159: -0.79 1.83 -2.99; In 10: 1.03 -1.55 -3.21; Ga 37: 2.08 1.92 -2.42; In 13: -2.92 2.41 0.17; Zn 71: 2.45 -2.81 -0.69; In 20: -0.99 4.87 0.59", "about_this_form": ["A wider search in r²SCAN has since found a lower form at this site and charge.", "In r²SCAN this form's highest filled level lies over the conduction edge or within 0.6 eV of it, so in a larger cell the band may take its electrons."], "electrons": "one more than O²⁻, OH⁻, H⁻ and H₂ need", "spin's_spread": {"r²SCAN": 0.161, "LAK": 0.145, "HSE06": 0.116}, "atom_with_the_most_spin_in_its_sphere": {"r²SCAN": "In 17", "LAK": "In 17", "HSE06": "In 17"}, "nuclei,_which_are_any_H_and_the_atoms_with_the_most_spin_or_contact_density": [{"nucleus": "¹¹⁵In of atom 17", "neighbours": "O at 2.10, 2.11, 2.13 and 2.14 Å; nearest metal In at 3.12 Å", "from_the_defect_Å": 2.18, "in_the_perfect_film": "O at 2.10, 2.13, 2.14, 2.15 and 2.17 Å; nearest metal In at 3.19 Å", "moved_from_there_Å": 0.05, "spin_in_s,_p_and_d": {"r²SCAN": "0.048 0.020 0.004", "LAK": "0.048 0.021 0.004", "HSE06": "0.058 0.022 0.006"}, "isotropic_coupling_MHz": {"r²SCAN": 1480, "LAK": 1381, "HSE06": 1662}, "principal_values_MHz": {"r²SCAN": [1455, 1457, 1528], "LAK": [1352, 1355, 1437], "HSE06": [1632, 1635, 1719]}}, {"nucleus": "¹⁷O of atom 129", "neighbours_(and_how_many_O_each_metal_has)": "Ga at 1.86 Å (4 O), In at 2.13 Å (4 O), In at 2.14 Å (5 O)", "from_the_defect_Å": 2.62, "in_the_perfect_film": "Ga at 1.82 Å (4 O), In at 2.15 Å (5 O), In at 2.18 Å (6 O)", "moved_from_there_Å": 0.08, "spin_in_s,_p_and_d": {"r²SCAN": "0.013 0.022 0.000", "LAK": "0.013 0.028 0.000", "HSE06": "0.016 0.022 0.000"}, "isotropic_coupling_MHz": {"r²SCAN": -125, "LAK": -123, "HSE06": -145}, "principal_values_MHz": {"r²SCAN": [-119, -121, -135], "LAK": [-118, -119, -133], "HSE06": [-138, -140, -156]}}, {"nucleus": "¹¹⁵In of atom 9", "neighbours": "O at 2.14, 2.14, 2.15, 2.18 and 2.24 Å; nearest metal Zn at 3.08 Å", "from_the_defect_Å": 2.29, "in_the_perfect_film": "O at 2.16, 2.18, 2.21, 2.22, 2.23 and 2.23 Å; nearest metal Zn at 3.09 Å", "moved_from_there_Å": 0.09, "spin_in_s,_p_and_d": {"r²SCAN": "0.025 0.007 0.003", "LAK": "0.024 0.007 0.003", "HSE06": "0.031 0.009 0.003"}, "isotropic_coupling_MHz": {"r²SCAN": 790, "LAK": 670, "HSE06": 878}, "principal_values_MHz": {"r²SCAN": [779, 781, 811], "LAK": [657, 659, 694], "HSE06": [865, 866, 904]}}, {"nucleus": "¹⁷O of atom 83", "neighbours_(and_how_many_O_each_metal_has)": "Zn at 1.91 Å (3 O), Zn at 1.93 Å (4 O), Zn at 2.07 Å (4 O), In at 2.24 Å (5 O)", "from_the_defect_Å": 2.67, "in_the_perfect_film": "Zn at 1.89 Å (4 O), Zn at 2.00 Å (4 O), Zn at 2.02 Å (4 O), In at 2.23 Å (6 O)", "moved_from_there_Å": 0.12, "spin_in_s,_p_and_d": {"r²SCAN": "0.007 0.023 0.000", "LAK": "0.007 0.027 0.000", "HSE06": "0.008 0.023 0.000"}, "isotropic_coupling_MHz": {"r²SCAN": -62.6, "LAK": -62.2, "HSE06": -68.9}, "principal_values_MHz": {"r²SCAN": [-57.7, -58.1, -72.1], "LAK": [-57.4, -57.5, -71.9], "HSE06": [-63.4, -64.0, -79.3]}}, {"nucleus": "⁶⁹Ga of atom 39", "neighbours": "O at 1.84, 1.86, 1.87 and 1.97 Å; nearest metal Zn at 2.90 Å", "from_the_defect_Å": 1.86, "in_the_perfect_film": "O at 1.83, 1.83, 1.86 and 1.86 Å; nearest metal Zn at 2.89 Å", "moved_from_there_Å": 0.38, "spin_in_s,_p_and_d": {"r²SCAN": "0.012 0.010 0.004", "LAK": "0.011 0.009 0.005", "HSE06": "0.012 0.011 0.005"}, "isotropic_coupling_MHz": {"r²SCAN": 232, "LAK": 228, "HSE06": 227}, "principal_values_MHz": {"r²SCAN": [224, 224, 249], "LAK": [218, 218, 247], "HSE06": [217, 218, 245]}}, {"nucleus": "¹¹⁵In of atom 20", "neighbours": "O at 2.10, 2.16, 2.22, 2.23, 2.24 and 2.27 Å; nearest metal Zn at 3.09 Å", "from_the_defect_Å": 5.0, "in_the_perfect_film": "O at 2.10, 2.16, 2.18, 2.23, 2.23 and 2.30 Å; nearest metal Zn at 3.12 Å", "moved_from_there_Å": 0.06, "spin_in_s,_p_and_d": {"r²SCAN": "0.008 0.003 0.001", "LAK": "0.007 0.003 0.001", "HSE06": "0.009 0.003 0.001"}, "isotropic_coupling_MHz": {"r²SCAN": 258, "LAK": 209, "HSE06": 246}, "principal_values_MHz": {"r²SCAN": [254, 255, 265], "LAK": [205, 206, 216], "HSE06": [242, 243, 254]}}], "ESR_pattern's_standard_deviation_mT": {"whole": {"r²SCAN": 177.3, "LAK": 161.2, "HSE06": 196.6}, "without_the_nucleus_that_adds_most": {"r²SCAN": 91.4, "LAK": 76.6, "HSE06": 97.7}}, "run_times": ["r²SCAN single point with spin, and hyperfine couplings, in VASP (167 atoms): 3,666 s on 16 vCPUs (AMD EPYC).", "LAK single point with spin, and hyperfine couplings, in VASP (167 atoms): 2,636 s on 16 vCPUs (AMD EPYC).", "HSE06 single point with spin, and hyperfine couplings, in VASP (167 atoms): 7,426 s on 32 vCPUs (AMD EPYC)."]}